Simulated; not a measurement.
{"formula": "BaNi2Al5", "space_group": "Immm", "property": "plasma frequency and Fermi velocity", "method": {"name": "r²SCAN", "program": "The DFT code and BoltzTraP2 26.3.1", "known_error": "In our tests on 28 metals, its plasma frequencies missed the measured ones by 13% in the median and were mostly too high, most of all in the magnets Fe and FeSn, at 1.7 and 2.6 times the measured."}, "notes": ["BoltzTraP2 interpolated the bands from 645 irreducible k-points. The sums over the Fermi surface are at 300 K, without spin–orbit coupling. The plasma frequency is Drude's, unscreened. All electrons are taken to have one mean free path λ, which isn't calculated. Correlations that make electrons heavier are left out."], "structure": {"cell": {"a": 4.055, "b": 7.091, "c": 10.188}, "sites": [["Ba", "2a", 0, 0, 0], ["Ni", "4j", 0.5, 0, 0.2753], ["Al", "2d", 0.5, 0, 0.5], ["Al", "8l", 0, 0.1869, 0.3298]], "relaxed_in": "r²SCAN", "starting_structure": "a calculated one from the Alexandria database"}, "values": {"plasma_frequency_eV": 4.42, "rms_fermi_velocity_1e5_m_per_s": 6.75, "resistivity_times_mean_free_path_1e-16_ohm_m2": 18.3, "lowest_plasma_frequency_eV": 3.65, "highest_plasma_frequency_eV": 5.58, "resistivity_times_mean_free_path_along_best_axis_1e-16_ohm_m2": 12.0, "resistivity_times_mean_free_path_along_worst_axis_1e-16_ohm_m2": 24.9}, "ground_state": {"method": "r²SCAN", "program": "dft", "energy_above_hull_meV_per_atom": 30, "magnetic_order": "none"}, "notes_on_the_results": {"notes": ["The plasma frequency is 5.58 eV along a, 3.77 along c and 3.65 along b, with a root mean square of 4.42. On their own k-mesh, these sums have 0.30 states per eV and atom at the Fermi level.", "The resistivity times λ is 12.0 × 10⁻¹⁶ Ω m² along a, 24.8 along c and 24.9 along b, with a harmonic mean of 18.3."]}, "run_times": {"this_property": ["r²SCAN single point with band energies (8 atoms, 288 k-points, bands at 98 k-points): 14 s on 4 vCPUs (AMD EPYC).", "r²SCAN single point with band energies, 4 runs (8 atoms, 288 k-points): from 11 s (bands at 645 k-points) to 13 s (bands at 320 k-points) on 16 vCPUs (AMD EPYC), summing to 47 s.", "BoltzTraP2, band interpolation and Boltzmann transport, 3 runs (8 atoms, 5 bands): from 10 s (98 irreducible k-points) to 11 s (645 irreducible k-points) on 4 vCPUs (AMD EPYC), summing to 31 s.", "Together these used 16 vCPU-minutes."]}}